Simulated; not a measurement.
{"formula": "ZrTe3O8", "space_group": "Ia-3", "property": "the electronic and static permittivities, Born charges and optical vibrations at Γ", "method": {"name": "the dielectric response, starting from the crystal as relaxed in r²SCAN+D3", "program": "our DFT code", "run_in": "r²SCAN+D3", "as_run": ["Our DFT code calculated the response to a field and the vibrations at Γ by perturbation theory in r²SCAN+D3, for the relaxed crystal."], "by_quantity": ["birefringence: r²SCAN+D3, of the electrons alone, at long wavelengths; in size", "refractive index: r²SCAN+D3, of the electrons alone, at long wavelengths"], "in_general": "Perturbation theory gives the electronic permittivity and, except in most magnets, the Born charges. Where it can't take the ground state's functional, another stands in. Harmonic vibrations give the ions' part. Against measurements, r²SCAN's electronic permittivity was typically 5% off (HSE06's 2%), at worst 31% high or 66% low, and the top frequency 3%. Across 120 crystals, r²SCAN's static permittivity was typically 4% off below 20, and 21% above. Our DFT code gives the electrons' response and force constants. A repeat uses VASP. Our own scripts take slopes where runs give only forces or Berry phases, impose symmetry and sum rules, find the modes, and apply Gonze and Lee's formulas."}, "notes": ["Our DFT code calculated the response to a field and the vibrations at Γ by perturbation theory in r²SCAN+D3, for the relaxed crystal."], "caution": "Some of these results are doubtful; see the notes after them.", "structure": {"cell": {"a": 11.269}, "sites": [["Zr", "8a", 0, 0, 0], ["Te", "24d", 0.2083, 0, 0.25], ["O", "16c", 0.1679, 0.1679, 0.1679], ["O", "48e", 0.0648, 0.1374, 0.6045]], "relaxed_in": "r²SCAN+D3", "starting_structure": "a measured one from the Crystallography Open Database"}, "values": {"electronic_permittivity": 4.47, "static_permittivity": null, "refractive_index": 2.114, "birefringence": 0, "lowest_optical_vibration_at_Γ_in_cm⁻¹": -58, "highest_vibration_at_Γ_without_the_longitudinal_shift_in_cm⁻¹": 875, "highest_vibration_at_Γ_with_the_longitudinal_shift_in_cm⁻¹": 875}, "notes_on_the_results": {"notes": ["Electronic permittivity ε∞, with the ions held: 4.47. Well below the gap and above the vibrations, the mean gives a refractive index of 2.114.", "Born charges in e, as means over directions: Zr +6.10, Te +4.33 (principal values +2.86, +3.68 and +6.44), O1 −2.56 (principal values −3.35, −3.35 and −0.98), O2 −2.33 (principal values −4.07, −1.86 and −1.05).", "The static permittivity is too unsure to count as a result. A vibration at Γ is imaginary, at 58i cm⁻¹, so in r²SCAN+D3 the crystal would distort, unless zero-point motion or heat holds it. The ions' response holds only at a minimum. Moving the atoms along the vibration at 58i cm⁻¹ would lower the space group to Iba2 or R3, or further, depending on how its components are combined. From the electrons and the real vibrations alone, the static permittivity would be 18.9.", "Optical vibrations at Γ, without the longitudinal shift, run from 58i to 875 cm⁻¹, and number 141. Other imaginary ones lie at 57i cm⁻¹. The lowest one's kinetic energy is 85% Te, and the highest one's 95% O. With the field that a long polar wave brings, the polar vibrations reach 818 cm⁻¹ at most, so the highest frequency is still the 875 of one that isn't polar."], "on_the_method": {"caveats": ["The static permittivity is too unsure to count as a result. A vibration at Γ is imaginary, at 58i cm⁻¹, so in r²SCAN+D3 the crystal would distort, unless zero-point motion or heat holds it.", "Other imaginary ones lie at 57i cm⁻¹."]}}, "run_times": {"this_calculation": ["Our DFT code, r²SCAN+D3 DFPT Γ-point phonons, permittivity and Born charges with their ground state (48 atoms, 3×3×3 k-mesh, 3×3×3 k-mesh for the density and further k-points of its own for the field's response): 2.4 min on 16 vCPUs (AMD EPYC)."]}}